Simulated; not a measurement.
{"formula": "CaAl2Ge2O8", "space_group": "P-3", "property": "orbital make-up of the electronic states", "method": {"name": "r²SCAN, with Löwdin's projections of the states", "program": "our DFT code", "known_error": "In our tests on 61 crystals, our DFT code and VASP agreed within 0.05 eV on a centre and 1 point on a share nine times in ten, but another choice of orbitals often changes a share by 10 to 60% of itself, and typically moves a centre by 0.1 eV, or by 0.3 for an early metal's d and 0.7 for a metal's p."}, "notes": ["Our DFT code projects the states on free atoms' orbitals, made orthogonal by Löwdin's method, and our own script averages over energy, so counts and shares are approximate.", "A shell's centre is the mean energy of the middle 80% of its filled states, over all its element's atoms, and its marks are the means around their 10% and 90% points. Its count includes its share of the bonds, so a formally empty shell has one too.", "What a shell has below the lowest energy that is counted, as in the 2s bands of N, O and F, is left out, so its count can be short.", "Energies are from the valence-band top, and states are counted down to −12 eV, or −17 for Ge 4s. A shell may have gaps between its marks, so its centre is a mean and needn't be a level. Weight in a distant band can pull a mark far out, and the centre too.", "The shares of the highest filled and the lowest empty state are means over any states that are degenerate with them. Those within 0.3 eV can differ, since a flatter band nearby can outweigh that state.", "The empty d shell of Ca is projected on for the shares, and not for the counts.", "The d shell of Ca is wide enough to take in part of the neighbours' states, so its weight in the filled states can be too high.", "The remaining notes are on the crystal's structure and ground state.", "The gap in r²SCAN is typically 20 to 30% too narrow, by our tests."], "caution": "Some of these results are doubtful; see the notes after them.", "structure": {"cell": {"a": 5.232, "c": 7.496}, "sites": [["Ca", "1a", 0, 0, 0], ["Al", "2d", "1/3", "2/3", 0.2737], ["Ge", "2d", "1/3", "2/3", 0.727], ["O", "2d", "1/3", "2/3", 0.5005], ["O", "6g", 0.0009, 0.3747, 0.8121]], "relaxed_in": "r²SCAN", "starting_structure": "a calculated one, made by putting other elements into a structure from the Materials Project or the Crystallography Open Database and relaxing it with the learned potential PET-OMat"}, "values": {"filled_shells": {"Al 3p": {"electrons_per_atom": 0.7, "centre_eV": -3.17, "lower_mark_eV": -5.5, "upper_mark_eV": -1.2}, "Ge 4s": {"electrons_per_atom": 0.5, "centre_eV": -7.07, "lower_mark_eV": -7.4, "upper_mark_eV": -6.4}, "Ge 4p": {"electrons_per_atom": 1.0, "centre_eV": -3.96, "lower_mark_eV": -5.1, "upper_mark_eV": -2.1}, "O 2p": {"electrons_per_atom": 5.2, "centre_eV": -2.22, "lower_mark_eV": -5.2, "upper_mark_eV": -0.4}}, "shares_within_0.3_eV_of_the_valence_band_top_percent": {"O 2p": 97, "Al 3p": 1, "Ge 4p": 1, "the rest": 1}, "shares_within_0.3_eV_of_the_conduction_band_bottom_percent": {"Ge 4s": 18, "O 2p": 9, "Al 3p": 1, "Ge 4p": 1, "the rest": 71}, "shares_of_the_highest_filled_state_percent": {"O 2p": 97, "Ge 4p": 1, "Al 3p": 1, "the rest": 1}, "shares_of_the_lowest_empty_state_percent": {"Ge 4s": 18, "O 2p": 6, "the rest": 76}}, "ground_state": {"method": "r²SCAN", "program": "our DFT code", "energy_above_hull_meV_per_atom": 42, "magnetic_order": "none"}, "notes_on_the_results": {"notes": ["The rest of the states lies in shells that aren't named, such as most elements' outer s, or in no orbital, as between the atoms. At the conduction-band bottom it is so large that the named shells are a poor description. Most metals' empty p shells aren't projected on, so their neighbours' counts and shares take in part of that weight."]}, "run_times": {"this_property": ["Our DFT code, r²SCAN single point with density of states, 2 runs (13 atoms, 144 k-points, 1,152-point k-mesh for the density of states): 11 to 15 s each on 16 vCPUs (AMD EPYC).", "Of these, the runs added for the analysis of the shells (methods run: r²SCAN) used 2.9 vCPU-minutes.", "Of these, the runs added for the analysis of the band edges (methods run: r²SCAN) used 4.0 vCPU-minutes.", "A calculation may also rest on runs that weren't added for it."]}}